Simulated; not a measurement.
{"formula": "Ba2ZnBi2", "space_group": "Ibam", "property": "point defect", "of": {"defect": "Zn on Bi's site"}, "method": {"name": "HSE06 supercell at one k-point, with the atoms held where r²SCAN+rVV10 left them after a search in PBEsol, and corrected for its size", "program": "VASP 6.6.1, with our DFT code for the band gap and the permittivities, and pydefect 0.10.1 for the correction"}, "notes": ["Charges from +3 to −3 were calculated, in a supercell of 50 atoms whose images lie 13.4 Å apart. There, at one mean-value k-point, away from Γ, VASP relaxed 23 defect structures with PBEsol, and then, with r²SCAN+rVV10, the best at each charge that the defect held. A relaxation stops, often at its first step in the second functional, once it is predicted to gain under 4 meV more in the first or 8 meV in the second, and that gain is counted. One that runs out of steps may have up to 50 meV left. The size correction (after Kumagai and Oba) uses a static permittivity of 17 to 26 by axis.", "Only the nearest neighbours are listed, so longer bonds may be left out.", "The remaining notes are on the crystal's structure and ground state.", "Without spin–orbit coupling, the gap in r²SCAN+rVV10 of a compound of Pb, Bi or Po can be far wider than the real one, as it is in PbTe and Bi₂Te₃.", "With spin–orbit coupling a gap in r²SCAN+rVV10 is usually too narrow, so it needn't be nearer the real one than the gap without."], "caution": "Some of these results are doubtful; see the notes after them.", "values": {"host_band_gap_eV": 0.55, "stable_charges": [1, 0, -1], "transition_levels": [{"charges": "+1/0", "above_valence_band_eV": 0.32, "below_conduction_band_eV": 0.23}, {"charges": "0/-1", "above_valence_band_eV": 0.43, "below_conduction_band_eV": 0.12}]}, "structure": {"cell": {"a": 7.299, "b": 14.372, "c": 7.096}, "sites": [["Ba", "8j", 0.207, 0.3647, 0], ["Zn", "4a", 0, 0, 0.25], ["Bi", "8j", 0.2088, 0.1129, 0]], "relaxed_in": "r²SCAN+rVV10", "starting_structure": "a measured one from the Crystallography Open Database"}, "ground_state": {"method": "r²SCAN+rVV10", "program": "our DFT code", "energy_above_hull_meV_per_atom": 0, "magnetic_order": "none"}, "notes_on_the_results": {"notes": ["VASP then ran HSE06 on six of the defect's structures and on the perfect cell, with the atoms held. Those are the states that were stable in r²SCAN or might become so, and the hybrid hasn't tested any other charge. The valence-band top is the perfect cell's highest level, moved by r²SCAN's step from its k-point to the true top, and the gap of 0.6 eV is HSE06's by our DFT code. Spin–orbit coupling is left out, and may narrow that gap by up to about 1 eV.", "As the Fermi level rises through the gap, the defect's charge goes from +1 to 0, then −1. (+1/0) lies 0.32 eV above the valence-band top and 0.23 eV below the conduction-band bottom. (0/−1) lies 0.43 eV above the valence-band top and 0.12 eV below the conduction-band bottom.", "Counting from the valence-band top, the study from r²SCAN+rVV10's energies, in the same gap, has (+1/0) at 0.26 eV; (0/−1) at 0.40 eV.", "At a charge of −1, it has 2 Zn at 2.60 Å and 6 Ba at 3.49 to 3.71 Å, where Bi had 2 Zn at 2.85 Å and 6 Ba at 3.62 to 3.68 Å. At a charge of 0, with one unpaired electron and 69% of the atoms' spin on four Bi and three Zn, it has 2 Zn at 2.62 Å and 6 Ba at 3.58 to 3.69 Å, where Bi had 2 Zn at 2.85 Å and 6 Ba at 3.62 to 3.68 Å. At a charge of +1, it has 2 Zn at 2.66 Å and 6 Ba at 3.60 to 3.80 Å, where Bi had 2 Zn at 2.85 Å and 6 Ba at 3.62 to 3.68 Å.", "Not every starting structure settled in the search for a distortion that traps a hole at a charge of −1, so a lower state at a charge of 0 may have been missed.", "In r²SCAN another spin lay about as low at a charge of +1. The hybrid wasn't run with that spin, so such a charge may be more stable than it seems here.", "The charge 0 is stable by only 0.05 eV, which is within this method's error, so it may not be stable at all.", "The remaining notes are on the crystal's structure and ground state.", "Spin–orbit coupling takes the ground state's density of states at the Fermi level from 0.00 to 0.07 per eV per atom."], "on_the_method": {"known_error": "This sort of defect wasn't checked systematically, but donors' levels deeper than 0.1 eV were 0.3 eV from measured ones on average, and anion vacancies' 0.5 eV."}}, "run_times": {"this_property": ["Our DFT code, r²SCAN single point, 2 runs (10 atoms): 9 s (32 k-points) and 12 s (120 k-points) on 4 vCPUs (AMD EPYC).", "Our DFT code, r²SCAN single point with band energies (10 atoms, 72 k-points, bands at 80 k-points): 10 s on 16 vCPUs (AMD EPYC).", "Our DFT code, r²SCAN single point with band energies (10 atoms, 72 k-points, bands at 22 k-points): 17 s on 4 vCPUs (AMD EPYC).", "Our DFT code, HSE06 single point with band energies (10 atoms, 48 k-points, bands at 2 k-points): 96 s on 16 vCPUs (Intel Xeon).", "Our DFT code, r²SCAN single point with band energies (10 atoms, 48 k-points, bands at 4 k-points): 13 s on 4 vCPUs (Intel Xeon Platinum 8488C).", "Our DFT code, r²SCAN DFPT Γ-point phonons, permittivity and Born charges with their ground state (10 atoms, 120 k-points, 7×7×7 k-mesh for the density and further k-points of its own for the field's response): 11 s on one H100 GPU.", "pydefect, finite-size charge corrections, 32 runs: 2 to 4 s each on 4 vCPUs, summing to 81 s.", "Its runs, timed or not, include those on the perfect crystal, and the semilocal search for the defect's structures."]}}